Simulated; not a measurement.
{"formula": "CaAu2O4", "space_group": "I4_1/a", "property": "large polarons", "method": {"name": "r²SCAN, by Fröhlich's model and Feynman's solution of it, from the band masses, the Born charges and the vibrations at Γ", "program": "dft", "known_error": "In our tests on six simple semiconductors and halides, the electrons' coupling lay within 20% of the value that follows from measurements in five (listed by Devreese, arXiv:cond-mat/0004497) and was half of it in CuCl (whose measured phonon we took from memory), and holes, edges of d or f bands and compounds of Pb, Bi or Po weren't tested."}, "notes": ["Spin–orbit coupling is left out. Where the edge is made of the p, d or f levels of Au, it can change a mass severalfold, and the other values change with the mass.", "Masses are in electron masses, at the polar phonons' energy from each band edge, and α is the Fröhlich coupling. The model leaves out short-range forces, which can trap a carrier whatever its α.", "Here k is in the reciprocal vectors of the cell that is given.", "The remaining notes are on the crystal's structure and ground state.", "The measured crystal that matches it was made under high pressure, and may be only metastable at normal pressure.", "In our tests on compounds of Rh, Ir, Pd, Pt or Au with oxygen or a halogen, the gap in r²SCAN was typically 30 to 50% narrower than HSE06's, which may itself be too wide.", "With spin–orbit coupling a gap in r²SCAN is usually too narrow, so it needn't be nearer the real one than the gap without."], "caution": "Some of these results are doubtful; see the notes after them.", "values": {"electron_frohlich_coupling": 2.03, "electron_polaron_binding_meV": 95, "electron_polaron_mass_m_e": 4.3, "hole_frohlich_coupling": null, "hole_polaron_binding_meV": null, "hole_polaron_mass_m_e": null, "mean_longitudinal_polar_phonon_meV": 46}, "structure": {"origin_choice": 2, "cell": {"a": 6.012, "c": 10.069}, "sites": [["Ca", "4a", 0, 0.25, 0.125], ["Au", "8d", 0, 0, 0.5], ["O", "16f", 0.1564, 0.0445, 0.3256]], "relaxed_in": "r²SCAN", "starting_structure": "a measured one from the Crystallography Open Database"}, "ground_state": {"method": "r²SCAN", "program": "dft", "energy_above_hull_meV_per_atom": 0, "magnetic_order": "none"}, "notes_on_the_results": {"notes": ["ε∞ is 6.12 and ε₀ is 10.3, and 1/ε∞ − 1/ε₀, as a mean over directions, is 0.0671. The longitudinal polar modes that screen most lie between 21 and 83 meV. One mean stands for them only roughly.", "Electrons, at Γ: the conductivity mass is 2.6, and α uses ⟨√m⟩² = 2.9. Summed over the polar modes, α is 2.03, and with a mean phonon of 45 meV the length √(ħ/2mω) is 5.3 Å. The polaron is bound by 94.9 meV, and its mass is 4.3. With the band's anisotropy, the coupling is taken to add to the polaron's mass as α = 2.43 would in a round band. By direction and band, the masses run from about 1.8 to 8.1 or more, so one mass stands for them only roughly. So heavy a carrier, with so short a length, may really be a small polaron, which this model doesn't describe.", "Holes, at the zone-boundary point k = (0.5, 0, 0.5): the conductivity mass is 3.5, and α uses ⟨√m⟩² = 5.1. Summed over the polar modes, α is 2.73, and with a mean phonon of 46 meV the length √(ħ/2mω) is 4.0 Å. The polaron is bound by 129 meV, and its mass is 6.9. With the band's anisotropy, the coupling is taken to add to the polaron's mass as α = 3.22 would in a round band. By direction and band, the masses run from about 1.9 to 18 or more, so one mass stands for them only roughly. So heavy a carrier, with so short a length, may really be a small polaron, which this model doesn't describe. None of these numbers for the holes counts as a value, since in r²SCAN another valley, or a flat stretch of the band, lies within 0.05 eV of their edge, and the model leaves that out."]}, "run_times": {"this_property": ["r²SCAN DFPT Γ-point phonons, permittivity and Born charges with their ground state (14 atoms, 75 k-points, 144-point k-mesh for the field's response in a reduced basis): 9.4 min on 16 vCPUs (Intel Xeon).", "r²SCAN single point with band energies, 3 runs (14 atoms, 4×4×4 k-mesh): from 4 s (bands at 13 k-points) to 8 s (bands at 49 k-points) on 4 vCPUs (AMD EPYC), summing to 17 s.", "r²SCAN single point with band energies (14 atoms, 4×4×4 k-mesh, bands at 189 k-points): 8 s on 16 vCPUs (AMD EPYC).", "Together these used 2.6 vCPU-hours."]}}